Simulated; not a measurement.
{"formula": "HfTa3C4", "space_group": "Pm-3m", "property": "vacancy", "of": {"defect": "Hf vacancy", "charge": 0}, "method": {"name": "r²SCAN supercell, relaxed in a fixed cell", "program": "dft", "known_error": "In 25 pure metals the vacancy's energy was 0.3 eV from the measured one on average and up to 1.1 eV off; no alloy or metallic compound was checked, and of magnetic compounds only two oxides, whose O vacancies were 0.3 and 0.9 eV too high."}, "notes": ["It is in a supercell of 72 atoms that repeats every 10.1 Å.", "In the compound the chemical potential of Hf is at most its element's, and wherever it is lower, the vacancy costs less by as much.", "The values leave out spin–orbit coupling."], "values": {"formation_energy_with_its_atom_put_in_its_element_eV": 5.15, "the_same_with_no_atom_moved_eV": 6.2, "element_as": "hcp Hf (space group P6_3/mmc)", "change_of_net_moment_muB": 0.0}, "structure": {"cell": {"a": 4.5}, "sites": [["Hf", "1a", 0, 0, 0], ["Ta", "3c", 0, 0.5, 0.5], ["C", "1b", 0.5, 0.5, 0.5], ["C", "3d", 0.5, 0, 0]], "relaxed_in": "r²SCAN", "starting_structure": "a calculated one from the Alexandria database"}, "ground_state": {"method": "r²SCAN", "program": "dft", "energy_above_hull_meV_per_atom": 11, "magnetic_order": "none"}, "notes_on_the_results": {"notes": ["Relaxing moves the nearest atoms: 6 C by 0.01 Å outwards.", "A learned potential (PET-OMat) gave DFT its first guess, and found no other low minimum by pushing the atoms around this vacancy. A further starting structure for DFT had two opposite C inside the vacancy as a dimer, which published calculations find lowest in rock-salt carbides of Ti, Zr, Hf and V, though not of Nb or Ta (Smirnova et al., arXiv:2310.04841). That gave no lower form. Also relaxed: the same site from a starting structure with a dimer, 4.51 eV higher (its largest move is C's 2.37 Å and its shortest new contact is C–C at 1.48 Å). That comparison is only on the relaxation's coarser k-points."]}, "run_times": {"this_property": ["The learned potential PET-OMat, relaxations of a supercell with a vacancy (71 atoms, 1 defect position): 22 s on 16 vCPUs (AMD EPYC).", "r²SCAN relaxation in a fixed cell, 3 runs (3×3×3 k-mesh): from 23 s (72 atoms, 5 steps) to 53 s (71 atoms, 8 steps) on 16 vCPUs (AMD EPYC), summing to 1.7 min.", "r²SCAN single point, 6 runs (71 atoms): from 16 s (3×3×3 k-mesh) to 66 s (162 k-points) on 16 vCPUs (AMD EPYC), summing to 4.1 min.", "r²SCAN single point, 2 runs (8 atoms): 7 s (1,458 k-points) and 35 s (243 k-points) on 4 vCPUs (Intel Xeon).", "Together these used 1.7 vCPU-hours.", "Its runs, timed or not, include those on the perfect crystal, but not any shared ones behind its element's energy."]}}